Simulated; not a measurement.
{"formula": "EuBi2O4I", "space_group": "P4/mmm", "property": "Bader charges", "method": {"name": "r²SCAN, with Bader's analysis of the density", "program": "our DFT code", "known_error": "In our tests on over 100 crystals, our DFT code's and VASP's mean charges of an element differed by 0.01 e in the median, and by about 0.3 e at most, in perchlorates, where our DFT code's match a calculation with all the electrons."}, "notes": ["A Bader charge is not an oxidation state: in a salt it's usually smaller, and in an alloy it also counts how the atoms share the space.", "Our own script averages the atoms' charges, and gives any maximum of the density on a bond between two like atoms of a non-metal or metalloid to those atoms.", "The values leave out spin–orbit coupling.", "The remaining notes are on the crystal's structure and ground state.", "r²SCAN puts Eu's filled 4f levels too high, which narrows the gap of a compound of divalent Eu or closes it, and its volume can be 5% too small. It also binds trivalent Eu too weakly, by about 0.6 eV for each Eu atom beyond its usual error, in our test against measurement.", "Beside the open 4f shell of trivalent Ce, Eu or Yb, the gap in r²SCAN usually opens at the 4f levels, and was 4 to 8 times too narrow in our tests on five oxides.", "With spin–orbit coupling a gap in r²SCAN is usually too narrow, so it needn't be nearer the real one than the gap without.", "r²SCAN can choose the wrong magnetic order, or give one to a crystal that really has none."], "caution": "The crystal's structure or ground state is in some doubt; see the notes after the results.", "structure": {"cell": {"a": 3.944, "c": 9.708}, "sites": [["Eu", "1a", 0, 0, 0], ["Bi", "2h", 0.5, 0.5, 0.2568], ["O", "4i", 0, 0.5, 0.1462], ["I", "1b", 0, 0, 0.5]], "relaxed_in": "r²SCAN", "starting_structure": "a measured one from the Crystallography Open Database"}, "values": {"mean_charges_e": {"Eu": 2.12, "Bi": 1.83, "O": -1.28, "I": -0.64}, "mean_basin_volumes_Å3": {"Eu": 14.7, "Bi": 20.6, "O": 13.7, "I": 40.5}}, "ground_state": {"method": "r²SCAN", "program": "our DFT code", "energy_above_hull_meV_per_atom": 0, "magnetic_order": "antiferromagnetic"}, "notes_on_the_results": {"notes": ["The remaining notes are on the crystal's structure and ground state.", "Its Eu has a moment of about 6 μB, which marks it as trivalent, or nearly so. The real trivalent ion has no moment in its ground state, since its orbital moment, which is left out here, cancels its spin. r²SCAN also puts its one empty majority-spin 4f level at or just above the Fermi level, which closes any real gap or makes it far too narrow."]}, "run_times": {"this_property": ["Our DFT code, r²SCAN single point with Bader charges (16 atoms, 128 k-points, spin-polarised): 19 s on 16 vCPUs (AMD EPYC)."]}}